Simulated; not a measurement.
{"formula": "Sr4PbTe5", "space_group": "I4/mmm", "property": "refractive index and optical absorption", "method": {"name": "r²SCAN+rVV10 by independent particles, moved to HSE06's gap, without excitons, local fields, phonons or spin–orbit coupling", "program": "dft", "known_error": "In our tests on 54 crystals with direct gaps over 1.2 eV, it missed the refractive index measured below the gap by 3% on average, while Abbe numbers were about a quarter too high, and absorption near the edge was often only half the measured."}, "notes": ["If p, d or f levels of Pb and Te form a band edge, spin–orbit coupling mixes them, which can shrink the spread between polarisations.", "The onsets share the error of HSE06's gap. In our tests on 56 compounds of Tl, Pb or Bi, HSE06 without spin–orbit coupling missed the measured gap by 0.5 eV on average, and was usually too wide.", "Coordinates of k are in the reciprocal axes of the conventional cell.", "The remaining notes are on the crystal's structure and ground state.", "Without spin–orbit coupling, the gap in r²SCAN+rVV10 of a compound of Pb, Bi or Po can be far wider than the real one, as it is in PbTe and Bi₂Te₃.", "With spin–orbit coupling a gap in r²SCAN+rVV10 is usually too narrow, so it needn't be nearer the real one than the gap without."], "caution": "Some of these results are doubtful; see the notes after them.", "structure": {"cell": {"a": 4.688, "c": 33.226}, "sites": [["Sr", "4e", 0, 0, 0.1998], ["Sr", "4e", 0, 0, 0.4008], ["Pb", "2a", 0, 0, 0], ["Te", "2b", 0, 0, 0.5], ["Te", "4e", 0, 0, 0.0989], ["Te", "4e", 0, 0, 0.3002]], "relaxed_in": "r²SCAN+rVV10", "starting_structure": "a calculated one from the Alexandria database"}, "values": {"refractive_index_at_long_wavelengths": 2.76, "electronic_permittivity": 7.62, "refractive_index_at_589_nm": 3.72, "refractive_index_at_589_nm_by_polarisation": {"across c": 4.09, "along c": 2.87}, "birefringence_at_long_wavelengths": 0.241, "birefringence_at_589_nm": 1.218, "abbe_number": null, "onset_of_direct_absorption_at_1_per_μm_eV": 1.87, "onset_above_band_gap_eV": 0.0, "onset_of_direct_absorption_at_10_per_μm_eV": 2.19, "direct_absorption_at_589_nm_per_μm": 4.5, "efficiency_of_an_ideal_solar_cell_0.5_μm_thick_by_direct_absorption_percent": 24.8}, "ground_state": {"method": "r²SCAN+rVV10", "program": "dft", "energy_above_hull_meV_per_atom": 7, "magnetic_order": "none"}, "notes_on_the_results": {"notes": ["Every transition is moved up by 0.18 eV, which makes the least direct gap 1.86 eV, as in HSE06. That is also its band gap.", "The transition across r²SCAN+rVV10's least direct gap, at the zone-boundary point k = (0.5, 0, 0.5), is allowed: its Kane energy 2|p|²/m is 2.36 eV, as a mean over polarisations (3.5 across c and 0.00 along c).", "Some polarisation reaches 1 per μm at 1.86 eV, and at 3.08 eV all of them do, a spread of 1.22 eV. By axis, it is first reached at 1.86 eV across c and 3.08 eV along c.", "Up to 9 eV, the mean ε₂, smoothed by 0.1 eV, has peaks of 11 at 2.4 eV, 14 at 4.0 eV and 7.5 at 6.2 eV.", "Light of 589 nm lies above the direct gap, so the index there is the real part of a complex one, which we haven't tested and which can change fast with the wavelength. The mean index doesn't rise from 656 nm to 486, where it is 3.39 and 2.54, so it has no Abbe number.", "Sunlight (AM1.5G) offers 17.9 mA/cm² above the band gap of 1.86 eV, of which a film 500 nm thick on a mirror, with no reflection at its front, absorbs 17.2. With only the radiative loss of a perfect absorber with that gap, a film's efficiency would be 24.8%.", "Spin–orbit coupling, which is left out, narrows the least direct gap by 0.70 eV, and may move the onsets by as much. The absorption at 589 nm could then be much stronger. A solar cell's efficiency could be far from this one."]}, "run_times": {"this_property": ["HSE06 single point with band energies (10 atoms, 25 k-points, bands at 6 k-points): 9 s on 16 vCPUs (AMD EPYC).", "r²SCAN+rVV10 single point with independent-particle optics (10 atoms, 49 k-points, 149 bands, k·p interpolation between the k-points): 1.9 min on 4 vCPUs (Intel Xeon).", "r²SCAN+rVV10 single point with independent-particle optics (10 atoms, 49 k-points, 1 k-point for the optics, 42 empty bands): 61 s on 4 vCPUs (Intel Xeon).", "Together these used 14 vCPU-minutes."]}}